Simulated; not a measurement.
{"material": "Al₃Sc(111) on MgTiO₃(10−14) (ilmenite structure)", "family": "metal films on ceramics with which they would react", "design": {"metal": "Al3Sc(111)", "substrate": "MgTiO3(10-14)"}, "interface": "Al₃Sc(111) on MgTiO₃(10−14) (ilmenite structure)", "metal_structure": "L1₂", "model": "A clean film on a clean face, at 0 K. It is strained to a common cell with at least six of its atoms to a layer, and never to a smaller one or a multiple of that, even where the two lattices match, so it usually meets the face at many different sites. The work of adhesion is the work to part them, or twice the metal's surface energy if that is less. The contact angle follows from it by the Young–Dupré equation.", "method": "r²SCAN+rVV10 with PAW at 450 eV, in the DFT code. The learned potential PET-MAD searched for the face's reconstruction and the film's placing, and DFT relaxed the lowest that it found, with the ceramic's lower half held and the film's outer layers rigid. There is no dipole correction. Each material's crystal and surface energy, and an insulator's band edges, were calculated once beforehand, and aren't among this design's timed runs.", "check_against_measurements": {"summary": "This method failed its check. On 45 pairs that would react, changes in the work of adhesion were 1.3 J/m² from those of liquid drops, mostly read at second hand, where 0.45 was allowed and predicting none gives 0.94. Under half of the large changes had the right sign. The drops' works were divided by 0.78, for temperature. A real drop lies on the products of its reaction, while this film lies on the unreacted crystal. The angle was not scored, and the height and any barrier are unchecked.", "properties": {}}, "warnings": ["A barrier below about 1 eV may be no barrier at all, since r²SCAN's Fermi level stops near its own conduction edge, which lies up to 0.8 eV below HSE06's.", "There is no Hubbard U, and no spin unless the metal is a magnet, so electrons that pass to the oxide's cations are poorly described.", "The film is perfectly ordered, and none of its elements is let gather at a face. Its contact angle is only formal."], "work_of_adhesion_J_per_m2": 1.17, "work_to_part_J_per_m2": 1.17, "work_to_part_before_sides_relax_J_per_m2": 1.94, "work_to_part_by_PET_MAD_J_per_m2": 0.9, "given_back_as_sides_relax_J_per_m2": {"film": 0.15, "ceramic": 0.62}, "contact_angle_degrees": 103, "metal_surface_energy_J_per_m2": 1.5, "ceramic_surface_energy_mean_of_both_faces_J_per_m2": 1.35, "first_layer_above_highest_ceramic_atom_angstrom": 1.53, "first_layer_to_nearest_ceramic_atom": {"Al–O": {"least_angstrom": 1.82, "mean_angstrom": 2.64, "film_atoms": 15, "film_atoms_near_the_least": 6, "near_means_within_angstrom": 0.35}, "Al–Mg": {"least_angstrom": 2.99, "mean_angstrom": 3.46, "film_atoms": 15, "film_atoms_near_the_least": 10, "near_means_within_angstrom": 0.35}, "Al–Ti": {"least_angstrom": 2.96, "mean_angstrom": 3.45, "film_atoms": 15, "film_atoms_near_the_least": 7, "near_means_within_angstrom": 0.35}, "Sc–O": {"least_angstrom": 1.98, "mean_angstrom": 2.22, "film_atoms": 5, "film_atoms_near_the_least": 4, "near_means_within_angstrom": 0.35}, "Sc–Mg": {"least_angstrom": 3.15, "mean_angstrom": 3.55, "film_atoms": 5, "film_atoms_near_the_least": 3, "near_means_within_angstrom": 0.35}, "Sc–Ti": {"least_angstrom": 2.98, "mean_angstrom": 3.41, "film_atoms": 5, "film_atoms_near_the_least": 2, "near_means_within_angstrom": 0.35}}, "in_the_top_angstrom_of_a_cell_of_the_bare_face": "3 O and 1 Ti", "area_angstrom2": 149.8, "film_principal_strains": [0.03, 0.0094], "angle_as_laid_between_film_shortest_in_plane_bond_and_face_shortest_repeat_degrees": 30.5, "k_mesh": [3, 2, 1], "electron_barrier_with_HSE06_edges_eV": 0.84, "ceramic_HSE06_gap_on_its_mesh_eV": 5.34, "barrier_range_over_the_middle_atoms_eV": 0.32, "barrier_definition": "The bulk's HSE06 conduction edge, lined up on the electrostatic potential at the slab's middle atoms, less the slab's r²SCAN+rVV10 Fermi level. The range is the span of those atoms' line-ups. That span is between single sites of a thin, relaxed slab, and isn't the mean's error. In 173 test designs the innermost atoms alone moved the mean by at most about 0.25 eV.", "bulk_HSE06_and_r2SCAN_edges_seconds_on_16_CPUs": 20, "crystals": ["MgTiO₃ is indexed in R-3, with a = 5.043 Å, c = 13.833 Å, as DFT relaxed it. It started from the Crystallography Open Database's entry 9003758, which PET-MAD relaxed first.", "Al₃Sc is indexed in Pm-3m, with a = 4.079 Å, as DFT relaxed it. It started from the Materials Project's entry mp-2121, which PET-MAD relaxed first."], "structure_relaxed_by_PET_MAD": {"cell_angstrom": [[-5.666, -8.345, 0.0], [9.458, -12.517, 0.0], [0.0, 0.0, 30.357]], "elements": ["O", "O", "O", "O", "O", "O", "O", "O", "O", "O", "O", "O", "Mg", "Mg", "Mg", "Mg", "Ti", "Ti", "Ti", "Ti", "Ti", "Ti", "Ti", "Ti", "Mg", "Mg", "Mg", "Mg", "O", "O", "O", "O", "O", "O", "O", "O", "O", "O", "O", "O", "O", "O", "O", "O", "O", "O", "O", "O", "O", "O", "O", "O", "Mg", "Mg", "Mg", "Mg", "Ti", "Ti", "Ti", "Ti", "Ti", "Ti", "Ti", "Ti", "Mg", "Mg", "Mg", "Mg", "O", "O", "O", "O", "O", "O", "O", "O", "O", "O", "O", "O", "O", "O", "O", "O", "O", "O", "O", "O", "O", "O", "O", "O", "Mg", "Mg", "Mg", "Mg", "Ti", "Ti", "Ti", "Ti", "Ti", "Ti", "Ti", "Ti", "Mg", "Mg", "Mg", "Mg", "O", "O", "O", "O", "O", "O", "O", "O", "O", "O", "O", "O", "O", "O", "O", "O", "O", "O", "O", "O", "O", "O", "O", "O", "Mg", "Mg", "Mg", "Mg", "Ti", "Ti", "Ti", "Ti", "Ti", "Ti", "Ti", "Ti", "Mg", "Mg", "Mg", "Mg", "O", "O", "O", "O", "O", "O", "O", "O", "O", "O", "O", "O", "Al", "Al", "Al", "Al", "Al", "Al", "Al", "Al", "Al", "Al", "Al", "Al", "Al", "Al", "Al", "Sc", "Sc", "Sc", "Sc", "Sc", "Al", "Al", "Al", "Al", "Al", "Al", "Al", "Al", "Al", "Al", "Al", "Al", "Al", "Al", "Al", "Sc", "Sc", "Sc", "Sc", "Sc", "Al", "Al", "Al", "Al", "Al", "Al", "Al", "Al", "Al", "Al", "Al", "Al", "Al", "Al", "Al", "Sc", "Sc", "Sc", "Sc", "Sc", "Al", "Al", "Al", "Al", "Al", "Al", "Al", "Al", "Al", "Al", "Al", "Al", "Al", "Al", "Al", "Sc", "Sc", "Sc", "Sc", "Sc"], "positions_angstrom": [[-0.455, -10.066, 5.5], [2.378, -5.894, 5.5], [5.691, -14.239, 5.5], [2.858, -18.411, 5.5], [-3.151, -9.3, 6.184], [-0.318, -5.127, 6.184], [2.995, -13.472, 6.184], [5.828, -9.3, 6.184], [1.938, -8.394, 6.15], [-0.894, -12.566, 6.15], [8.084, -12.566, 6.15], [5.251, -16.739, 6.15], [-5.106, -8.62, 6.618], [-2.273, -4.447, 6.618], [1.039, -12.792, 6.618], [3.872, -8.62, 6.618], [-1.949, -10.675, 6.478], [0.884, -6.502, 6.478], [4.197, -14.847, 6.478], [7.03, -10.675, 6.478], [0.643, -9.476, 6.797], [3.476, -5.304, 6.797], [6.789, -13.648, 6.797], [3.956, -17.821, 6.797], [-2.429, -7.627, 7.056], [0.404, -3.455, 7.056], [3.717, -11.8, 7.056], [0.884, -15.972, 7.056], [-0.436, -7.805, 7.119], [2.397, -3.632, 7.119], [5.709, -11.977, 7.119], [2.876, -16.15, 7.119], [-4.395, -6.884, 7.176], [-1.562, -2.712, 7.176], [1.75, -11.056, 7.176], [4.583, -6.884, 7.176], [-1.039, -10.278, 8.0], [1.794, -6.106, 8.0], [5.106, -14.451, 8.0], [2.274, -18.623, 8.0], [-2.272, -5.75, 8.139], [0.561, -1.578, 8.139], [3.873, -9.922, 8.139], [1.04, -14.095, 8.139], [1.195, -9.088, 8.873], [-1.638, -13.26, 8.873], [7.34, -13.26, 8.873], [4.507, -17.433, 8.873], [-2.83, -8.238, 8.94], [0.003, -4.065, 8.94], [3.316, -12.41, 8.94], [6.149, -8.238, 8.94], [-0.818, -8.567, 9.203], [2.015, -4.394, 9.203], [5.327, -12.739, 9.203], [2.494, -16.912, 9.203], [-3.958, -6.436, 9.178], [-1.125, -2.263, 9.178], [2.187, -10.608, 9.178], [-0.646, -14.78, 9.178], [-4.09, -9.417, 9.631], [-1.257, -5.245, 9.631], [2.055, -13.59, 9.631], [4.888, -9.417, 9.631], [-1.031, -11.478, 9.638], [1.802, -7.305, 9.638], [5.114, -15.65, 9.638], [7.947, -11.478, 9.638], [-5.188, -7.645, 9.895], [-2.355, -3.472, 9.895], [0.957, -11.817, 9.895], [3.79, -7.645, 9.895], [-0.241, -6.769, 9.95], [-3.074, -10.941, 9.95], [5.904, -10.941, 9.95], [3.072, -15.114, 9.95], [-2.915, -5.978, 10.678], [-0.082, -1.806, 10.678], [3.23, -10.15, 10.678], [0.398, -14.323, 10.678], [-0.877, -9.735, 10.856], [1.956, -5.563, 10.856], [5.268, -13.908, 10.856], [2.435, -18.08, 10.856], [-3.533, -8.964, 11.615], [-0.703, -4.798, 11.62], [2.587, -13.135, 11.614], [5.433, -8.939, 11.62], [1.405, -8.07, 11.661], [-1.442, -12.245, 11.667], [7.551, -12.222, 11.618], [4.704, -16.408, 11.628], [-5.587, -8.394, 11.845], [-2.764, -4.239, 11.856], [0.564, -12.586, 11.892], [3.41, -8.402, 11.905], [-2.524, -10.477, 11.911], [0.297, -6.316, 11.927], [3.605, -14.658, 11.907], [6.442, -10.465, 11.898], [0.148, -9.253, 12.339], [2.938, -5.064, 12.341], [6.305, -13.413, 12.287], [3.462, -17.597, 12.319], [-2.924, -7.162, 12.304], [-0.088, -2.99, 12.296], [3.215, -11.34, 12.283], [0.377, -15.485, 12.332], [-0.934, -7.515, 12.663], [1.9, -3.318, 12.683], [5.19, -11.658, 12.607], [2.356, -15.838, 12.65], [1.159, -10.797, 12.704], [3.984, -6.584, 12.74], [7.318, -14.958, 12.582], [4.491, -19.121, 12.624], [-1.5, -10.01, 13.452], [1.333, -5.81, 13.462], [4.615, -14.178, 13.414], [7.45, -9.996, 13.428], [-2.781, -5.434, 13.536], [0.05, -1.242, 13.502], [3.424, -9.58, 13.602], [0.541, -13.712, 13.653], [0.683, -8.817, 14.398], [3.515, -4.547, 14.484], [6.757, -12.996, 14.245], [3.979, -17.165, 14.321], [-3.351, -7.938, 14.356], [-0.485, -3.731, 14.334], [2.833, -12.146, 14.35], [5.642, -7.887, 14.412], [-1.389, -8.253, 14.603], [1.501, -3.976, 14.638], [4.799, -12.407, 14.496], [1.95, -16.604, 14.568], [1.881, -10.275, 14.569], [4.571, -6.119, 14.631], [7.797, -14.558, 14.516], [5.064, -18.678, 14.557], [-4.743, -9.037, 15.019], [-1.761, -4.904, 15.024], [1.645, -13.337, 15.162], [4.523, -9.178, 15.217], [-1.211, -11.219, 15.017], [1.233, -7.015, 15.112], [4.623, -15.421, 15.001], [7.494, -11.307, 14.966], [0.699, -11.456, 15.621], [3.32, -7.228, 15.574], [6.588, -15.722, 15.197], [3.784, -19.811, 15.186], [-0.841, -6.508, 15.42], [-3.944, -10.62, 15.697], [5.524, -10.828, 15.528], [2.59, -14.952, 15.486], [-3.359, -5.661, 16.138], [-0.781, -1.317, 15.949], [2.903, -9.889, 16.041], [-0.113, -13.885, 16.143], [10.097, -23.691, 17.529], [4.908, -26.133, 17.767], [5.154, -20.393, 17.972], [9.326, -35.31, 17.768], [9.676, -29.482, 17.849], [7.77, -22.093, 17.655], [2.562, -24.615, 17.887], [12.237, -31.149, 17.758], [12.751, -25.302, 17.862], [7.16, -27.987, 17.486], [4.602, -29.26, 17.94], [5.131, -23.343, 17.536], [5.306, -17.44, 17.66], [9.584, -32.323, 17.432], [9.788, -26.764, 17.874], [7.51, -25.025, 17.913], [7.889, -19.114, 17.501], [2.577, -21.597, 17.819], [12.349, -28.165, 17.633], [7.097, -30.804, 18.009], [8.261, -26.502, 20.173], [8.613, -20.63, 20.092], [3.36, -23.182, 20.121], [13.132, -29.806, 20.097], [7.878, -32.38, 20.198], [5.772, -24.859, 20.132], [6.174, -18.982, 20.042], [10.304, -34.0, 20.138], [10.729, -28.162, 20.14], [11.035, -22.304, 20.204], [8.455, -23.525, 20.12], [3.164, -26.116, 20.095], [3.52, -20.207, 20.147], [13.349, -26.894, 20.089], [8.103, -29.386, 20.2], [5.651, -27.758, 20.155], [6.003, -21.972, 20.145], [6.36, -16.064, 20.118], [10.482, -31.098, 20.153], [10.856, -25.202, 20.078], [6.744, -23.421, 22.501], [7.119, -17.58, 22.501], [11.286, -32.601, 22.501], [11.661, -26.759, 22.501], [6.37, -29.263, 22.501], [9.203, -25.09, 22.501], [3.912, -27.594, 22.501], [4.286, -21.752, 22.501], [14.119, -28.428, 22.501], [8.828, -30.932, 22.501], [6.557, -26.342, 22.501], [6.932, -20.501, 22.501], [1.641, -23.004, 22.501], [11.473, -29.68, 22.501], [11.848, -23.839, 22.501], [9.39, -22.17, 22.501], [4.099, -24.673, 22.501], [4.474, -18.832, 22.501], [8.64, -33.852, 22.501], [9.015, -28.011, 22.501], [10.147, -23.7, 24.856], [4.856, -26.203, 24.856], [5.231, -20.362, 24.856], [9.397, -35.382, 24.856], [9.772, -29.541, 24.856], [7.689, -22.03, 24.856], [2.398, -24.534, 24.856], [12.23, -31.21, 24.856], [12.605, -25.368, 24.856], [7.314, -27.872, 24.856], [4.668, -29.124, 24.856], [5.043, -23.282, 24.856], [5.418, -17.441, 24.856], [9.585, -32.462, 24.856], [9.96, -26.62, 24.856], [7.501, -24.951, 24.856], [7.876, -19.11, 24.856], [2.585, -21.613, 24.856], [12.418, -28.289, 24.856], [7.127, -30.793, 24.856]]}, "structure_relaxed_by_DFT": {"cell_angstrom": [[-5.666, -8.345, 0.0], [9.458, -12.517, 0.0], [0.0, 0.0, 30.357]], "elements": ["O", "O", "O", "O", "O", "O", "O", "O", "O", "O", "O", "O", "Mg", "Mg", "Mg", "Mg", "Ti", "Ti", "Ti", "Ti", "Ti", "Ti", "Ti", "Ti", "Mg", "Mg", "Mg", "Mg", "O", "O", "O", "O", "O", "O", "O", "O", "O", "O", "O", "O", "O", "O", "O", "O", "O", "O", "O", "O", "O", "O", "O", "O", "Mg", "Mg", "Mg", "Mg", "Ti", "Ti", "Ti", "Ti", "Ti", "Ti", "Ti", "Ti", "Mg", "Mg", "Mg", "Mg", "O", "O", "O", "O", "O", "O", "O", "O", "O", "O", "O", "O", "O", "O", "O", "O", "O", "O", "O", "O", "O", "O", "O", "O", "Mg", "Mg", "Mg", "Mg", "Ti", "Ti", "Ti", "Ti", "Ti", "Ti", "Ti", "Ti", "Mg", "Mg", "Mg", "Mg", "O", "O", "O", "O", "O", "O", "O", "O", "O", "O", "O", "O", "O", "O", "O", "O", "O", "O", "O", "O", "O", "O", "O", "O", "Mg", "Mg", "Mg", "Mg", "Ti", "Ti", "Ti", "Ti", "Ti", "Ti", "Ti", "Ti", "Mg", "Mg", "Mg", "Mg", "O", "O", "O", "O", "O", "O", "O", "O", "O", "O", "O", "O", "Al", "Al", "Al", "Al", "Al", "Al", "Al", "Al", "Al", "Al", "Al", "Al", "Al", "Al", "Al", "Sc", "Sc", "Sc", "Sc", "Sc", "Al", "Al", "Al", "Al", "Al", "Al", "Al", "Al", "Al", "Al", "Al", "Al", "Al", "Al", "Al", "Sc", "Sc", "Sc", "Sc", "Sc", "Al", "Al", "Al", "Al", "Al", "Al", "Al", "Al", "Al", "Al", "Al", "Al", "Al", "Al", "Al", "Sc", "Sc", "Sc", "Sc", "Sc", "Al", "Al", "Al", "Al", "Al", "Al", "Al", "Al", "Al", "Al", "Al", "Al", "Al", "Al", "Al", "Sc", "Sc", "Sc", "Sc", "Sc"], "positions_angstrom": [[-0.455, -10.066, 5.5], [2.378, -5.894, 5.5], [5.691, -14.239, 5.5], [2.858, -18.411, 5.5], [-3.151, -9.3, 6.184], [-0.318, -5.127, 6.184], [2.995, -13.472, 6.184], [5.828, -9.3, 6.184], [1.938, -8.394, 6.15], [-0.894, -12.566, 6.15], [8.084, -12.566, 6.15], [5.251, -16.739, 6.15], [-5.106, -8.62, 6.618], [-2.273, -4.447, 6.618], [1.039, -12.792, 6.618], [3.872, -8.62, 6.618], [-1.949, -10.675, 6.478], [0.884, -6.502, 6.478], [4.197, -14.847, 6.478], [7.03, -10.675, 6.478], [0.643, -9.476, 6.797], [3.476, -5.304, 6.797], [6.789, -13.648, 6.797], [3.956, -17.821, 6.797], [-2.429, -7.627, 7.056], [0.404, -3.455, 7.056], [3.717, -11.8, 7.056], [0.884, -15.972, 7.056], [-0.436, -7.805, 7.119], [2.397, -3.632, 7.119], [5.709, -11.977, 7.119], [2.876, -16.15, 7.119], [-4.395, -6.884, 7.176], [-1.562, -2.712, 7.176], [1.75, -11.056, 7.176], [4.583, -6.884, 7.176], [-1.039, -10.278, 8.0], [1.794, -6.106, 8.0], [5.106, -14.451, 8.0], [2.274, -18.623, 8.0], [-2.272, -5.75, 8.139], [0.561, -1.578, 8.139], [3.873, -9.922, 8.139], [1.04, -14.095, 8.139], [1.195, -9.088, 8.873], [-1.638, -13.26, 8.873], [7.34, -13.26, 8.873], [4.507, -17.433, 8.873], [-2.83, -8.238, 8.94], [0.003, -4.065, 8.94], [3.316, -12.41, 8.94], [6.149, -8.238, 8.94], [-0.818, -8.567, 9.203], [2.015, -4.394, 9.203], [5.327, -12.739, 9.203], [2.494, -16.912, 9.203], [-3.958, -6.436, 9.178], [-1.125, -2.263, 9.178], [2.187, -10.608, 9.178], [-0.646, -14.78, 9.178], [-4.09, -9.417, 9.631], [-1.257, -5.245, 9.631], [2.055, -13.59, 9.631], [4.888, -9.417, 9.631], [-1.031, -11.478, 9.638], [1.802, -7.305, 9.638], [5.114, -15.65, 9.638], [7.947, -11.478, 9.638], [-5.188, -7.645, 9.895], [-2.355, -3.472, 9.895], [0.957, -11.817, 9.895], [3.79, -7.645, 9.895], [-0.241, -6.769, 9.95], [-3.074, -10.941, 9.95], [5.904, -10.941, 9.95], [3.072, -15.114, 9.95], [-2.915, -5.978, 10.678], [-0.082, -1.806, 10.678], [3.23, -10.15, 10.678], [0.398, -14.323, 10.678], [-0.877, -9.735, 10.856], [1.956, -5.563, 10.856], [5.268, -13.908, 10.856], [2.435, -18.08, 10.856], [-3.533, -8.957, 11.591], [-0.705, -4.792, 11.596], [2.588, -13.13, 11.586], [5.436, -8.932, 11.593], [1.409, -8.069, 11.635], [-1.435, -12.239, 11.638], [7.556, -12.221, 11.593], [4.704, -16.406, 11.604], [-5.585, -8.4, 11.872], [-2.766, -4.247, 11.881], [0.56, -12.583, 11.91], [3.404, -8.403, 11.924], [-2.509, -10.473, 11.924], [0.323, -6.305, 11.936], [3.614, -14.658, 11.916], [6.45, -10.46, 11.906], [0.156, -9.247, 12.349], [2.962, -5.067, 12.362], [6.325, -13.417, 12.29], [3.48, -17.607, 12.324], [-2.912, -7.169, 12.317], [-0.072, -2.997, 12.299], [3.223, -11.348, 12.292], [0.373, -15.485, 12.35], [-0.923, -7.51, 12.657], [1.906, -3.309, 12.668], [5.196, -11.651, 12.594], [2.356, -15.824, 12.637], [1.158, -10.802, 12.691], [3.98, -6.6, 12.714], [7.315, -14.964, 12.545], [4.493, -19.121, 12.589], [-1.49, -10.003, 13.455], [1.336, -5.81, 13.46], [4.618, -14.179, 13.408], [7.454, -9.988, 13.418], [-2.778, -5.445, 13.524], [0.039, -1.253, 13.493], [3.448, -9.59, 13.573], [0.541, -13.712, 13.632], [0.71, -8.806, 14.383], [3.538, -4.542, 14.407], [6.768, -12.996, 14.209], [3.996, -17.151, 14.283], [-3.338, -7.935, 14.333], [-0.461, -3.734, 14.304], [2.852, -12.141, 14.313], [5.66, -7.87, 14.386], [-1.37, -8.226, 14.593], [1.527, -3.954, 14.628], [4.811, -12.402, 14.483], [1.972, -16.577, 14.551], [1.923, -10.26, 14.548], [4.592, -6.13, 14.634], [7.844, -14.552, 14.486], [5.111, -18.65, 14.558], [-4.74, -8.997, 15.027], [-1.728, -4.884, 15.018], [1.652, -13.322, 15.131], [4.581, -9.194, 15.214], [-1.171, -11.235, 14.99], [1.255, -7.004, 15.123], [4.652, -15.421, 14.997], [7.51, -11.311, 14.955], [0.746, -11.449, 15.626], [3.343, -7.223, 15.587], [6.619, -15.732, 15.154], [3.796, -19.796, 15.144], [-0.829, -6.497, 15.452], [-3.965, -10.599, 15.672], [5.545, -10.839, 15.506], [2.61, -14.923, 15.481], [-3.369, -5.707, 16.16], [-0.817, -1.29, 15.943], [2.946, -9.909, 16.022], [-0.18, -13.804, 16.173], [10.108, -23.665, 17.518], [4.926, -26.118, 17.723], [5.141, -20.376, 17.904], [9.313, -35.259, 17.734], [9.685, -29.475, 17.799], [7.781, -22.11, 17.621], [2.555, -24.604, 17.842], [12.217, -31.107, 17.709], [12.699, -25.276, 17.826], [7.148, -27.979, 17.481], [4.586, -29.242, 17.911], [5.18, -23.322, 17.485], [5.289, -17.37, 17.608], [9.576, -32.327, 17.387], [9.842, -26.742, 17.848], [7.551, -25.048, 17.833], [7.843, -19.088, 17.477], [2.582, -21.576, 17.795], [12.336, -28.146, 17.588], [7.096, -30.787, 17.974], [8.262, -26.492, 20.135], [8.614, -20.622, 20.065], [3.36, -23.185, 20.087], [13.13, -29.8, 20.063], [7.872, -32.374, 20.171], [5.792, -24.842, 20.091], [6.158, -18.975, 20.015], [10.294, -33.987, 20.113], [10.738, -28.154, 20.121], [11.032, -22.296, 20.181], [8.448, -23.53, 20.085], [3.16, -26.095, 20.063], [3.51, -20.203, 20.121], [13.347, -26.878, 20.058], [8.098, -29.368, 20.159], [5.648, -27.748, 20.09], [5.991, -21.942, 20.081], [6.364, -16.053, 20.046], [10.474, -31.084, 20.084], [10.855, -25.193, 20.04], [6.737, -23.42, 22.452], [7.112, -17.578, 22.452], [11.279, -32.599, 22.452], [11.654, -26.758, 22.452], [6.363, -29.261, 22.452], [9.196, -25.089, 22.452], [3.904, -27.592, 22.452], [4.279, -21.751, 22.452], [14.112, -28.427, 22.452], [8.821, -30.93, 22.452], [6.55, -26.34, 22.452], [6.925, -20.499, 22.452], [1.634, -23.002, 22.452], [11.466, -29.678, 22.452], [11.841, -23.837, 22.452], [9.383, -22.168, 22.452], [4.092, -24.672, 22.452], [4.467, -18.83, 22.452], [8.633, -33.851, 22.452], [9.008, -28.01, 22.452], [10.14, -23.698, 24.808], [4.849, -26.201, 24.808], [5.224, -20.36, 24.808], [9.39, -35.381, 24.808], [9.765, -29.539, 24.808], [7.682, -22.029, 24.808], [2.391, -24.532, 24.808], [12.223, -31.208, 24.808], [12.598, -25.367, 24.808], [7.307, -27.87, 24.808], [4.661, -29.122, 24.808], [5.036, -23.281, 24.808], [5.411, -17.439, 24.808], [9.578, -32.46, 24.808], [9.952, -26.619, 24.808], [7.494, -24.95, 24.808], [7.869, -19.108, 24.808], [2.578, -21.612, 24.808], [12.411, -28.288, 24.808], [7.12, -30.791, 24.808]]}, "notes_on_the_results": {"warnings": ["By PET-MAD's energies of known phases, these two would react, by 0.21 eV an atom. This is their contact before any new phase has grown."]}, "run_times": ["search of a film's placings with PET-MAD (240 atoms): 296 s on 16 vCPUs (AMD EPYC).", "r²SCAN+rVV10 relaxation of a slab, 5 runs (80 to 240 atoms): 53 to 2,534 s each on 16 vCPUs (AMD EPYC, Intel Xeon).", "r²SCAN+rVV10 levels of a slab (240 atoms): 228 s on 16 vCPUs (Intel Xeon)."]}